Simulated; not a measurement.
{"formula": "Co5PdSe8", "space_group": "F-43m", "property": "magnetic moments under pressure", "method": {"name": "r²SCAN, from cells of slightly less and more volume with the shape and atoms relaxed, at 0 K", "program": "dft", "known_error": "In our tests of r²SCAN on three strongly magnetic metals, the net moment's fall with pressure was within 12% of the measured one in two of them, but three times too small in YFe₂, and in 29 crystals whose d ln m/d ln V was 1 or more, another meta-GGA found no magnetic order in half, and typically differed by a factor of two in the rest."}, "notes": ["The remaining notes are on the crystal's structure and ground state.", "Without a U, r²SCAN can turn an insulating sulfide or selenide with moments into a metal, as r²SCAN did GaV₄S₈ in our tests, though most such metals had no gap in HSE06 either.", "r²SCAN can give a metal moments that are too large, or that the real one lacks, and can choose the wrong order."], "values": {"log_moment_slope_with_log_volume": 2.66, "hydrostatic_bulk_modulus_GPa": 96.8}, "structure": {"cell": {"a": 10.01}, "sites": [["Co", "4a", 0, 0, 0], ["Co", "16e", 0.6247, 0.6247, 0.6247], ["Pd", "4c", 0.25, 0.25, 0.25], ["Se", "16e", 0.39, 0.39, 0.39], ["Se", "16e", 0.8641, 0.8641, 0.8641]], "relaxed_in": "r²SCAN", "starting_structure": "a calculated one from the Alexandria database"}, "ground_state": {"method": "r²SCAN", "program": "dft", "energy_above_hull_meV_per_atom": 13, "magnetic_order": "ferromagnetic"}, "notes_on_the_results": {"notes": ["With 2% less and more volume (steps of 0.02 in ln V), and the shape and atoms relaxed, in the same magnetic order, the pressure changes by +2.02 and −1.85 GPa, which is a bulk modulus of 96.8 GPa.", "The integral of the spin density's size, which is 0.22 μB per atom, changes by −5.38% when squeezed and by +5.26% when stretched, so d ln m/d ln V is 2.66. The net moment changes by +0.027 and −0.039 μB per formula unit."]}, "run_times": {"this_property": ["r²SCAN relaxation in a fixed cell, 3 runs (14 atoms, 7×7×7 k-mesh, spin-polarised): from 24 s (2 steps) to 42 s (4 steps) on 16 vCPUs (AMD EPYC), summing to 1.7 min."]}}